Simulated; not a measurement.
{"series": "Core levels of the products of the adsorption of ammonia and the primary amines, RNH2, on hydroxylated anatase TiO₂(001), with 4.7 terminal OH per nm²", "what_changes": "the group R", "about": "These values are gathered from the members' own records, and the series may have further members that aren't given here. A pair of members is compared in the methods that have both. The methods disagree on it if two put it in opposite orders, each by more than any stated margin, and it's otherwise too close to tell if one is within that margin. Signs are counted likewise. A percentage is null where the mean size is within the margin. Agreement between methods doesn't show that they're right.", "quantities": [{"quantity": "N 1s binding energy from the clean face's vacuum level, in eV", "methods_and_checks": ["Plane-wave PAW DFT in VASP 6.6.1, as the difference of total energies with and without a core hole, corrected on a surface for the hole's periodic images. Each functional takes the same structure, which r²SCAN+rVV10 in our DFT code relaxed, mostly from a learned potential's proposal. Each element's binding energies are tied to one measured line, so the functionals' agreement on their size shows little, and it's their changes between members that test them. The runs have a frozen core, and on our test molecules r²SCAN's 2p shifts of Al, Si, P and S were on average 6 to 7% larger than all-electron PySCF's, by up to 0.6 eV, and some metals' were off by as large a share or more. A small shift whose initial- and final-state parts nearly cancel can be off by a larger one. A member with unlike atoms of an element gives the sort that its note names. Unless the quantity names an element, that atom can be of another element from one member to the next, as the one that binds comes first. Outside metals each face has its own zero, its vacuum level, so a change of binding energy between faces includes that of their potentials, and spectra wouldn't show it as it stands. Members can differ in their site and coverage, and their own records have the known errors."], "members": [{"member": "NH3", "note": "1s of N in NH4 (which has no bond to the surface), bonded to 4 H", "r²SCAN": 407.49, "HSE06": 407.56, "PBEsol": 407.33}, {"member": "BuNH2", "note": "1s of N in C4H12N (which has no bond to the surface), bonded to 3 H and C", "r²SCAN": 407.24, "HSE06": 407.35, "PBEsol": 407.16}], "agreement": {"margin": 0.1, "all methods": {"on_each_member's_sign": {"agree": 2, "disagree": 0}, "on_each_pair's_order": {"agree": 1, "disagree": 0}}, "HSE06 against r²SCAN": {"on_each_member's_sign": {"agree": 2, "disagree": 0}, "on_each_pair's_order": {"agree": 1, "disagree": 0}, "mean_difference": 0.09, "mean_absolute_difference_as_percent_of_the_mean_size": 0.0, "mean_absolute_difference_in_changes_between_members_as_percent_of_their_mean_size": 16.0}, "PBEsol against r²SCAN": {"on_each_member's_sign": {"agree": 2, "disagree": 0}, "on_each_pair's_order": {"agree": 1, "disagree": 0}, "mean_difference": -0.12, "mean_absolute_difference_as_percent_of_the_mean_size": 0.0, "mean_absolute_difference_in_changes_between_members_as_percent_of_their_mean_size": 32.0}}}, {"quantity": "shift of the named atom's line from the free molecule's, in eV", "methods_and_checks": ["Plane-wave PAW DFT in VASP 6.6.1, as the difference of total energies with and without a core hole, corrected on a surface for the hole's periodic images. Each functional takes the same structure, which r²SCAN+rVV10 in our DFT code relaxed, mostly from a learned potential's proposal. Each element's binding energies are tied to one measured line, so the functionals' agreement on their size shows little, and it's their changes between members that test them. The runs have a frozen core, and on our test molecules r²SCAN's 2p shifts of Al, Si, P and S were on average 6 to 7% larger than all-electron PySCF's, by up to 0.6 eV, and some metals' were off by as large a share or more. A small shift whose initial- and final-state parts nearly cancel can be off by a larger one. A member with unlike atoms of an element gives the sort that its note names. Unless the quantity names an element, that atom can be of another element from one member to the next, as the one that binds comes first. Outside metals each face has its own zero, its vacuum level, so a change of binding energy between faces includes that of their potentials, and spectra wouldn't show it as it stands. Members can differ in their site and coverage, and their own records have the known errors."], "members": [{"member": "NH3", "note": "1s of N in NH4 (which has no bond to the surface), bonded to 4 H; counted from free NH3's N bonded to 3 H", "r²SCAN": 1.97, "HSE06": 2.04, "PBEsol": 1.81}, {"member": "BuNH2", "note": "1s of N in C4H12N (which has no bond to the surface), bonded to 3 H and C; counted from free BuNH2's N bonded to 2 H and C", "r²SCAN": 2.49, "HSE06": 2.56, "PBEsol": 2.36}], "agreement": {"margin": 0.1, "all methods": {"on_each_member's_sign": {"agree": 2, "disagree": 0}, "on_each_pair's_order": {"agree": 1, "disagree": 0}}, "HSE06 against r²SCAN": {"on_each_member's_sign": {"agree": 2, "disagree": 0}, "on_each_pair's_order": {"agree": 1, "disagree": 0}, "mean_difference": 0.07, "mean_absolute_difference_as_percent_of_the_mean_size": 3.1, "mean_absolute_difference_in_changes_between_members_as_percent_of_their_mean_size": 0.0}, "PBEsol against r²SCAN": {"on_each_member's_sign": {"agree": 2, "disagree": 0}, "on_each_pair's_order": {"agree": 1, "disagree": 0}, "mean_difference": -0.145, "mean_absolute_difference_as_percent_of_the_mean_size": 6.5, "mean_absolute_difference_in_changes_between_members_as_percent_of_their_mean_size": 5.8}}}, {"quantity": "shift from the substrate's own line, of a surface atom that the species has changed, in eV", "methods_and_checks": ["Plane-wave PAW DFT in VASP 6.6.1, as the difference of total energies with and without a core hole, corrected on a surface for the hole's periodic images. Each functional takes the same structure, which r²SCAN+rVV10 in our DFT code relaxed, mostly from a learned potential's proposal. Each element's binding energies are tied to one measured line, so the functionals' agreement on their size shows little, and it's their changes between members that test them. The runs have a frozen core, and on our test molecules r²SCAN's 2p shifts of Al, Si, P and S were on average 6 to 7% larger than all-electron PySCF's, by up to 0.6 eV, and some metals' were off by as large a share or more. A small shift whose initial- and final-state parts nearly cancel can be off by a larger one. A member with unlike atoms of an element gives the sort that its note names. Unless the quantity names an element, that atom can be of another element from one member to the next, as the one that binds comes first. Outside metals each face has its own zero, its vacuum level, so a change of binding energy between faces includes that of their potentials, and spectra wouldn't show it as it stands. Members can differ in their site and coverage, and their own records have the known errors."], "members": [{"member": "NH3", "note": "1s of surface O bonded to Ti", "r²SCAN": -0.34, "HSE06": -0.45, "PBEsol": -0.24}, {"member": "BuNH2", "note": "1s of surface O bonded to Ti", "r²SCAN": -0.38, "HSE06": -0.49, "PBEsol": -0.28}], "agreement": {"margin": 0.1, "all methods": {"on_each_member's_sign": {"agree": 2, "disagree": 0}, "on_each_pair's_order": {"agree": 0, "disagree": 0, "too_close_to_tell": 1}}, "HSE06 against r²SCAN": {"on_each_member's_sign": {"agree": 2, "disagree": 0}, "on_each_pair's_order": {"agree": 0, "disagree": 0, "too_close_to_tell": 1}, "mean_difference": -0.11, "mean_absolute_difference_as_percent_of_the_mean_size": 30.6, "mean_absolute_difference_in_changes_between_members_as_percent_of_their_mean_size": null}, "PBEsol against r²SCAN": {"on_each_member's_sign": {"agree": 2, "disagree": 0}, "on_each_pair's_order": {"agree": 0, "disagree": 0, "too_close_to_tell": 1}, "mean_difference": 0.1, "mean_absolute_difference_as_percent_of_the_mean_size": 27.8, "mean_absolute_difference_in_changes_between_members_as_percent_of_their_mean_size": null}}}]}